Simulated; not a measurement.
{"formula": "MoP", "space_group": "I4_1md", "property": "plasma frequency and Fermi velocity", "method": {"name": "r²SCAN", "program": "The DFT code and BoltzTraP2 26.3.1", "known_error": "In our tests on 28 metals, its plasma frequencies missed the measured ones by 13% in the median and were mostly too high, most of all in the magnets Fe and FeSn, at 1.7 and 2.6 times the measured."}, "notes": ["BoltzTraP2 interpolated the bands from 302 irreducible k-points. The sums over the Fermi surface are at 300 K, without spin–orbit coupling. The plasma frequency is Drude's, unscreened. All electrons are taken to have one mean free path λ, which isn't calculated. Correlations that make electrons heavier are left out."], "structure": {"cell": {"a": 3.211, "c": 11.209}, "sites": [["Mo", "4a", 0, 0, 0], ["P", "4a", 0, 0, 0.4178]], "relaxed_in": "r²SCAN", "starting_structure": "a calculated one from the Alexandria database"}, "values": {"plasma_frequency_eV": 4.59, "rms_fermi_velocity_1e5_m_per_s": 4.35, "resistivity_times_mean_free_path_1e-16_ohm_m2": 11.1, "lowest_plasma_frequency_eV": 4.44, "highest_plasma_frequency_eV": 4.86, "resistivity_times_mean_free_path_along_best_axis_1e-16_ohm_m2": 9.45, "resistivity_times_mean_free_path_along_worst_axis_1e-16_ohm_m2": 12.2}, "ground_state": {"method": "r²SCAN", "program": "dft", "energy_above_hull_meV_per_atom": 46, "magnetic_order": "none"}, "notes_on_the_results": {"notes": ["The plasma frequency is 4.44 eV in the ab plane and 4.86 along c, with a root mean square of 4.59.", "The resistivity times λ is 12.2 × 10⁻¹⁶ Ω m² in the ab plane and 9.45 along c, with a harmonic mean of 11.1.", "The remaining notes are on the crystal's structure and ground state.", "The crystal lies 46 meV per atom above another structure of this formula, a measured one (COD 1539074) in space group P-6m2."]}, "run_times": {"this_property": ["r²SCAN single point with band energies, 3 runs (4 atoms, 800 k-points): from 9 s (bands at 117 k-points) to 14 s (bands at 302 k-points) on 4 vCPUs (AMD EPYC), summing to 35 s.", "BoltzTraP2, band interpolation and Boltzmann transport, 2 runs (4 atoms): 6 s (2 bands, 117 irreducible k-points) and 7 s (3 bands, 302 irreducible k-points) on 4 vCPUs (AMD EPYC).", "Together these used 3.2 vCPU-minutes."]}}